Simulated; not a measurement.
{"formula": "TlFeCl4", "space_group": "P2_1/m", "property": "refractive index and optical absorption", "method": {"name": "r²SCAN+U+rVV10 by independent particles, moved to HSE06's gap, without excitons, local fields, phonons or spin–orbit coupling", "program": "dft", "known_error": "We have no test on magnets, and in our tests on 54 other crystals with direct gaps over 1.2 eV, it missed the refractive index measured below the gap by 3% on average."}, "notes": ["In a magnet one shift for all transitions is crude, and those within an ion's own shell, which colour many such crystals, are missing. Its magnetic order, with its orbitals, has less symmetry than the given structure, and so adds to any difference between polarisations. Domains, or warmth, would average that part out. If p, d or f levels of Tl form a band edge, spin–orbit coupling mixes them, which can brighten a weak or forbidden transition, though not one that parity forbids.", "The onsets share the error of HSE06's gap. In our tests on 44 magnetic insulators of 3d metals, HSE06 missed the measured gap, mostly an edge of absorption, by 0.7 eV on average, and was usually too wide.", "The remaining notes are on the crystal's structure and ground state.", "In our tests on five chlorides and bromides, the gap in r²SCAN with a U was up to 1.5 eV too narrow.", "r²SCAN+U+rVV10 can choose the wrong magnetic order, or give one to a crystal that really has none."], "structure": {"cell": {"a": 6.271, "b": 9.333, "c": 6.286, "beta": 98.76}, "sites": [["Tl", "2e", 0.0745, 0.25, 0.2019], ["Fe", "2e", 0.573, 0.25, 0.7078], ["Cl", "2e", 0.2225, 0.25, 0.7245], ["Cl", "2e", 0.605, 0.25, 0.3631], ["Cl", "4f", 0.2663, 0.5617, 0.1263]], "relaxed_in": "r²SCAN+U+rVV10 (U = 2.5 eV on Fe)", "starting_structure": "a calculated one from the Alexandria database"}, "values": {"refractive_index_at_long_wavelengths": 1.89, "electronic_permittivity": 3.56, "refractive_index_at_589_nm": 1.98, "refractive_index_at_589_nm_by_polarisation": {"at 11° from b": 1.95, "at 39° from c": 1.96, "at 47° from a": 2.02}, "birefringence_at_long_wavelengths": 0.056, "birefringence_at_589_nm": 0.068, "abbe_number": 11, "onset_of_direct_absorption_at_1_per_μm_eV": 3.11, "onset_above_band_gap_eV": 0.05, "onset_of_direct_absorption_at_10_per_μm_eV": 3.24, "direct_absorption_at_589_nm_per_μm": 0, "efficiency_of_an_ideal_solar_cell_0.5_μm_thick_by_direct_absorption_percent": 3.2}, "ground_state": {"method": "r²SCAN+U+rVV10", "program": "dft", "energy_above_hull_meV_per_atom": 16, "magnetic_order": "antiferromagnetic"}, "notes_on_the_results": {"notes": ["Every transition is moved up by 0.69 eV, which makes the least direct gap 3.11 eV, as in HSE06. The band gap in HSE06 is 3.06 eV, and without phonons nothing is absorbed between the two.", "The transition across r²SCAN+U+rVV10's least direct gap is weak: its Kane energy 2|p|²/m is 0.10 eV, as a mean over polarisations. That is summed over the 3 transitions within about 0.03 eV of the lowest. No transition at that point up to 3.0 eV higher has a mean Kane energy of 1 eV.", "The polarisations' onsets lie close together: their spread, from where one reaches 1 per μm to where all do, is 0.01 eV.", "Up to 10 eV, the mean ε₂, smoothed by 0.1 eV, has peaks of 2.0 at 3.4 eV, 2.7 at 4.0 eV and 4.4 at 6.7 eV.", "Sunlight (AM1.5G) offers 1.5 mA/cm² above the band gap of 3.06 eV, of which a film 500 nm thick on a mirror, with no reflection at its front, absorbs 1.3. With only the radiative loss of a perfect absorber with that gap, a film's efficiency would be 3.2%.", "The remaining notes are on the crystal's structure and ground state.", "The crystal lies 16 meV per atom above another structure of this formula, one built by analogy with a form of TlFeBr₄, in space group Pnna."]}, "run_times": {"this_property": ["HSE06 single point with band energies (24 atoms, 12 k-points, bands at 5 k-points, spin-polarised): 53 s on 32 vCPUs (Intel Xeon).", "r²SCAN+U+rVV10 single point with independent-particle optics (24 atoms, 54 k-points, 261 bands, k·p interpolation between the k-points, spin-polarised): 3.9 min on 16 vCPUs (Intel Xeon).", "r²SCAN+U+rVV10 single point with independent-particle optics (24 atoms, 54 k-points, 1 k-point for the optics, 66 empty bands, spin-polarised): 40 s on 16 vCPUs (AMD EPYC).", "Together these used 1.7 vCPU-hours."]}}